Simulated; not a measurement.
{"formula": "Rb2ZrS4", "space_group": "Pbca", "property": "band gap", "method": {"name": "HSE06, without phonons or spin–orbit coupling, but for the values that name the coupling", "program": "dft", "known_error": "In our tests on 150 semiconductors to which it gave 1 to 4 eV, HSE06 missed the measured gap by 0.3 eV on average, and was up to about 1 eV too narrow in ionic ones."}, "structure": {"cell": {"a": 6.737, "b": 23.548, "c": 9.763}, "sites": [["Rb", "8c", 0.0445, 0.1983, 0.0658], ["Rb", "8c", 0.1923, 0.5348, 0.3562], ["Zr", "8c", 0.038, 0.1315, 0.6722], ["S", "8c", 0.0489, 0.159, 0.4141], ["S", "8c", 0.1295, 0.5878, 0.0416], ["S", "8c", 0.1485, 0.5676, 0.669], ["S", "8c", 0.2221, 0.7041, 0.765]], "relaxed_in": "r²SCAN+rVV10", "starting_structure": "a calculated one from the Materials Project"}, "values": {"band_gap_eV": 2.85, "gap_type": "direct", "valence_top_at": "Γ", "conduction_bottom_at": "Γ", "least_direct_gap_eV": 2.85, "band_gap_with_spin_orbit_eV": 2.85}, "ground_state": {"method": "r²SCAN+rVV10", "program": "dft", "energy_above_hull_meV_per_atom": 0, "band_gap_eV": 2.25, "magnetic_order": "none"}, "notes_on_the_results": {"notes": ["Spin–orbit coupling doesn't change the gap in r²SCAN on this structure, and so is taken not to change HSE06's."]}, "run_times": {"this_property": ["HSE06 single point with band energies (56 atoms, 4 k-points, bands at 7 k-points): 59 s on 32 vCPUs (AMD EPYC).", "r²SCAN single point, 2 runs (56 atoms): 10 s (8 k-points) and 26 s (24 k-points) on 16 vCPUs (AMD EPYC).", "r²SCAN single point with band energies, 3 runs (56 atoms, 8 k-points): from 18 s (bands at 6 k-points) to 47 s (bands at 39 k-points) on 16 vCPUs (AMD EPYC), summing to 1.7 min.", "r²SCAN+SOC single point with band energies (56 atoms, 8 k-points, with a search for the band edges over many further k-points): 73 s on 16 vCPUs (AMD EPYC).", "Together these used 87 vCPU-minutes.", "Of these, the runs added for a study of the band edges with spin–orbit coupling (methods run: r²SCAN, r²SCAN+SOC) used 56 vCPU-minutes.", "A calculation may also rest on runs that weren't added for it."]}}